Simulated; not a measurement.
{"formula": "Hf2TeS6", "space_group": "C2/m", "property": "point defect", "of": {"defect": "Hf on Te's site"}, "method": {"name": "r²SCAN+rVV10 supercell at one k-point, searched from several starting structures in PBEsol, corrected for its size, and set against HSE06's band edges", "program": "VASP 6.6.1, with our DFT code for the band edges and the permittivity, and pydefect 0.10.1 for the correction"}, "notes": ["Charges from +2 to −2 were calculated, in a supercell of 54 atoms whose images lie 11.0 Å apart. There, at one mean-value k-point, away from Γ, VASP relaxed 16 defect structures with PBEsol, and then, with r²SCAN+rVV10, the best at each charge that the defect held. A relaxation stops, often at its first step in the second functional, once it is predicted to gain under 4 meV more in the first or 8 meV in the second, and that gain is counted. One that runs out of steps may have up to 50 meV left. The size correction (after Kumagai and Oba) uses a static permittivity of 5 to 137 by axis.", "Where Hf has a partly filled d or f shell, its levels are less sure, since r²SCAN misplaces such a shell.", "An electron that might trap itself beside it wasn't sought. Only the nearest neighbours are listed, so longer bonds may be left out.", "The remaining notes are on the crystal's structure and ground state.", "The gap in r²SCAN+rVV10 is typically 20 to 30% too narrow, by our tests."], "caution": "Some of these results are doubtful; see the notes after them.", "values": {"stable_charges": null, "transition_levels": null, "formation_energy_with_fermi_level_at_valence_band_top_eV": null, "formation_energy_with_fermi_level_in_mid_gap_eV": null}, "structure": {"cell": {"a": 16.123, "b": 3.676, "c": 7.354, "beta": 102.36}, "sites": [["Hf", "4i", 0.3307, 0, 0.6625], ["Te", "2a", 0, 0, 0], ["S", "4i", 0.1673, 0, 0.0951], ["S", "4i", 0.1698, 0, 0.5785], ["S", "4i", 0.4932, 0, 0.7389]], "relaxed_in": "r²SCAN+rVV10", "starting_structure": "a calculated one from the Alexandria database"}, "ground_state": {"method": "r²SCAN+rVV10", "program": "our DFT code", "energy_above_hull_meV_per_atom": 71, "magnetic_order": "none"}, "notes_on_the_results": {"notes": ["The band edges are HSE06's, by our DFT code, 1.8 eV apart. Aligned by the mean electrostatic potential, HSE06's valence-band top lies 0.18 eV below r²SCAN+rVV10's, and its conduction-band bottom 0.21 eV above r²SCAN+rVV10's, whose gap is 1.36 eV with the supercell's settings. These values leave out spin–orbit coupling, which hardly changes the ground state's gap. Unless it is said below, a deep level stays put while those edges move, so its depth changes by that edge's shift.", "The defect's levels aren't settled, since the search for a trapped hole found only one that has at most a quarter of its orbital on any one atom, and whose depth this method can't give.", "What follows is what came out all the same, and none of it is settled. The states that are counted give no level in the gap.", "At a charge of 0, it has 6 S at 2.55 to 2.58 Å, where Te had 6 S at 2.64 Å.", "Formation energy, not settled: −0.25 eV with the Fermi level in mid-gap (−0.25 eV at the valence-band top and −0.25 eV at the conduction-band bottom), under the conditions of growth that favour the defect most, with chemical potentials, counted from the elements at 0 K, of −5.11 eV for Hf and 0.00 eV for Te, in equilibrium with elemental Te, solid HfS₃ from the Materials Project and solid HfS₂ from the Materials Project. Under the conditions that favour it least, it costs 0.46 eV more. Where the energy is below zero, the defect would form until it had moved the Fermi level. These energies put the crystal 71 meV per atom above its competing phases of other formulas, so it is taken as level with them, which narrows the chemical potentials' range or fixes them.", "These further numbers aren't settled. At a charge of +1 the search for a trapped hole found one that is bound by 0.01 eV, but only 12% of it lies on its leading atom. The distortion that traps the hole costs 0.27 eV, so that its light would peak at 1.47 eV."], "on_the_method": {"known_error": "This sort of defect wasn't checked systematically, but donors' levels deeper than 0.1 eV were 0.4 eV from measured ones on average, and anion vacancies' 0.6 eV; formation energies were 0.5 eV off for Schottky and Frenkel pairs, nearly all in halides, and a like calculation of neutral oxygen vacancies was 0.8 eV off."}}, "run_times": {"this_property": ["Our DFT code, r²SCAN single point, 2 runs (9 atoms): 9 s (36 k-points) and 13 s (200 k-points) on 4 vCPUs (AMD EPYC).", "Our DFT code, r²SCAN single point with band energies, 3 runs (9 atoms, 36 k-points): from 11 s (bands at 25 k-points) to 22 s (bands at 110 k-points) on 4 vCPUs (AMD EPYC), summing to 48 s.", "Our DFT code, HSE06 single point with band energies (9 atoms, 80 k-points, bands at 4 k-points): 97 s on 16 vCPUs (AMD EPYC).", "Our DFT code, r²SCAN single point with band energies (9 atoms, 96 k-points, bands at 4 k-points): 18 s on 4 vCPUs (Intel Xeon).", "Our DFT code, r²SCAN DFPT Γ-point phonons, permittivity and Born charges with their ground state (9 atoms, 80 k-points, further k-points of its own for the field's response): 38 s on 16 vCPUs (AMD EPYC).", "Our DFT code, r²SCAN DFPT Γ-point phonons with their ground state (9 atoms, 288 k-points): 74 s on 16 vCPUs (Intel Xeon).", "pydefect, finite-size charge corrections, 19 runs: 2 to 17 s each on 4 vCPUs (AMD EPYC), summing to 99 s.", "Its runs, timed or not, include those on the perfect crystal, and any on an element, but not those behind its hull of competing phases."]}}